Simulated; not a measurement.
{"film": "amorphous In–Ga–Zn oxide (In:Ga:Zn = 10:1:1)", "defect": "an oxygen vacancy", "series": "Oxygen vacancies in amorphous In–Ga–Zn oxide (In:Ga:Zn = 10:1:1), from site to site", "method": "Plane-wave PAW DFT in our DFT code, at the one k-point (¼, ¼, ¼) and at the film's own fixed lattice. r²SCAN found the structures, with the middle of a smooth cutoff at 330 eV in the searches and then at 540 eV. HSE06, DD-PBE0 and HISS are single points at those structures, at 510 eV. DD-PBE0 has 1/ε∞ = 0.25 of exact exchange, by the film's calculated ε∞, and HISS is a double range-separated hybrid. An even number of electrons was relaxed without spin, and then tested for a lower magnetic state in r²SCAN, but in the hybrids only at saddles with a narrow gap. \"HSE06, relaxed\" is no single point, but has each structure converged again in HSE06. At each charge DFT relaxed starting structures about the site, and for a full shell that stayed there a learned potential proposed more. The lowest form at the site was taken, which needn't be the lowest in the cell. Where hops were searched, it then settled, step by step, into any lower minimum that it reaches with its electrons kept, either over less than 0.2 eV or, if that minimum is no hop away, by a way no higher than its lowest hop. Values are for the settled form unless they say otherwise. A vacancy lies at that O site of the perfect film which is left over when all O are matched to those by the least movement, so it can move while trapped electrons stay on some of the same metals. An ionised one often settles at another site, and its main level then includes that move. Annealing, which wasn't done, would let an ionised one find lower sites and the glass close up further about it, and so raise its levels. A formation energy has the Fermi level at the conduction edge, counts O from ½O₂ and H from ½H₂ at rest, and has Kumagai and Oba's correction for a charge's images. A level (q/q′) is the Fermi level at which those charges tie. Levels are counted from the same method's conduction edge in the perfect cell, with its atoms at rest, so a negative one is in the gap and a positive one in the band. That edge is at Γ, from a 2×2×2 mesh. Electrons that spread over more than a quarter of the atoms are the band's, and give no value. Atoms' shares and charges, lengths and harmonic wavenumbers are r²SCAN's. A free energy adds the ideal gas and three modes for each atom that comes or goes, and no other change in the film's vibrations or edges. To see whether the glass itself had relaxed, each full shell's form was undone, with any missing O put back in the best of up to 25 holes. A form one hop away wasn't, and may include such a gain. It's the end of one of the lowest few hops, and others may end lower. In, Ga and Zn count as bonded to O within 2.65, 2.35 and 2.5 Å, and to H within 2.45, 2.2 and 2.25. A bond to O is broken or made if it passes that by 0.15 Å on both sides. Coordinates are in Å from the O, the vacant site, the H or the middle of two H.", "film's_making": "The film is modelled by 7 cubic, periodic and stoichiometric cells of 177 atoms, with no surface and no hydrogen of their own. A learned potential cooled each from a melt, at 30 K/ps from 1,900 to 700 K, at no pressure. Most compositions were cooled more slowly, but those like this one then tend to crystallise. 1 more of this film's cells was dropped for beginning to crystallise. r²SCAN relaxed the cells to zero pressure, though a cube keeps a shear stress of about 1 GPa, and aged them: it put a vacancy (neutral, and +2) or a proton at each O, or a hydride beside each metal atom, relaxed, undid that and relaxed again, and kept any form that was over 0.04 eV lower with no O–O or metal–metal bond. A wider search can still find lower ones. A sputtered or ALD film isn't made so, and its structure may differ.", "known_errors": "At 34 sites r²SCAN's search was repeated with twice the effort and another seed. Of their 60 forms, 49 kept their energy within 0.05 eV. Seven came out lower, by up to 0.4 eV (about 30% of r²SCAN's gap), and four higher, by up to 0.75. Forms in five compositions were relaxed again in cells eight times as large, in r²SCAN at the lower cutoff and with no new search. Some bare vacancies then gave their electrons to the band, and fell by 0.4 to 1.5 eV (30% of r²SCAN's gap or more), so the small cell can hold forms that a film wouldn't. They were all three neutral ones whose filled level lay within 0.3 eV of the conduction edge, three of 13 from there to 0.7, and seven of nine at +1 within 0.6, but none of 13 deeper forms. With electrons kept at the defect, 39 levels moved by 0.05 eV (root mean square; 4% of that gap), and 81 formation energies by 0.06, but 20 others, in which more than five atoms move over 0.5 Å, by 0.18 (15%). At the same structures, 16 r²SCAN levels differed in VASP by 0.04 eV, and 40 formation energies by 0.07 (root mean squares; 3 and 5% of the gap). From each method's conduction edge, 29 levels lay on average 0.57 eV higher in r²SCAN than in the RPA with G₀W₀'s edge, and 0.40 higher in HSE06 (19 and 14% of G₀W₀'s gap). DD-PBE0's and HISS's differed from the RPA's by 2 and 5% of it (root mean squares), though their gaps are 17% wider. Where the ionised vacancy barely stays at its site, how far it settles depends on the search. ", "lab_check": "We found no measured thermodynamic level or formation energy of this defect in an amorphous film, so those and their trends with composition are unchecked. In crystalline ZnO, each method makes the vacancy deep, with no stable +1 charge, as is observed. Its filled level's depth there was 32% (1.0 eV) less than its absorption peak's energy in HSE06, which misses our bar of 0.8 eV, and 9 to 11% less in DD-PBE0 and HISS. With no bar set, 53 neutral vacancies' filled levels in amorphous InGaZnO₄ were compared with the mean optical depths of states in two sorts of transistor, which were put down to vacancies only by comparison with DFT. On average HSE06's were 17 and 31% too shallow, DD-PBE0's 36 and 13% too deep, and HISS's within 15%. HSE06's gap of amorphous InGaZnO₄ is 21% under measured ones, and DD-PBE0's and HISS's are 8 to 9% over.", "cell": {"atoms": "In60 Ga6 Zn6 O105", "side_Å": 13.31, "film's_density_g/cm³": 6.57}, "site": "cell 2, site 94 (In3), an O that was chosen at random, apart from its cell's others", "that_O_in_the_perfect_film": {"its_metals_(and_how_many_O_each_has)": "In at 2.07 Å (5 O), In at 2.10 Å (6 O), In at 2.16 Å (6 O)", "Bader_charge_e": -1.28, "electron's_potential_energy_over_the_mean_at_O_eV": 0.43, "atoms_within_3.5_Å_xyz": "O 0.00 0.00 0.00; In 0.52 1.86 -0.73; In 0.11 -1.64 -1.31; In 0.40 -0.99 1.88; O 0.07 -2.87 0.55; O 2.46 -0.81 1.51; O -0.54 -0.39 -2.97; O 2.66 1.57 -0.76; O 0.20 3.02 1.00; O 2.26 -1.73 -1.49; O -2.16 -2.13 -1.31; O -1.67 -1.64 2.37; O -1.45 2.61 -1.60; In 3.45 -0.37 -0.29"}, "cell's_gap_eV": {"r²SCAN": 1.1, "HSE06": 2.11, "DD-PBE0": 2.8, "HISS": 3.0, "HSE06, relaxed": 2.17}, "calculated_static_permittivity_in_the_correction": 14.6, "charges": [{"charge": "+2", "starting_structures": "28, of which 4 went to another place or bonding", "has_settled_at_another_O_site": {"its_metals_(and_how_many_O_each_has)": "In at 2.09 Å (5 O), In at 2.10 Å (5 O), In at 2.18 Å (6 O)", "Bader_charge_e": -1.29, "electron's_potential_energy_over_the_mean_at_O_eV": 0.33}, "from_the_chosen_site_Å": 3.04, "film's_change": {"furthest_move": "O by 1.75 Å", "move_over_0.5_Å": "6 O and 2 In", "bonds_broken": "3 In–O", "bonds_made": "5 In–O"}, "atoms_within_3.5_Å_xyz": "In -1.35 0.84 0.46; O 0.44 0.55 1.60; O -0.44 0.84 -1.50; In 0.82 -0.89 -1.91; In 0.84 -1.47 1.69; O -1.53 -1.32 1.36; O 2.33 0.56 -1.40; O 0.64 -2.91 0.24; O -0.95 -2.07 -1.96; In 1.16 2.36 -1.60; O -3.05 0.13 -0.73; In -1.42 -3.03 0.11; O -0.96 3.02 1.22; In 1.18 2.39 2.14; In -2.25 -0.34 -2.59", "formation_energy_eV": {"r²SCAN": 1.6, "HSE06": 1.6, "DD-PBE0": 2.22, "HISS": 2.48, "HSE06, relaxed": 1.64}, "of_which_the_images'_correction_in_r²SCAN_eV": 0.24, "formation_energy_at_the_chosen_site,_before_it_settles_eV": {"r²SCAN": 2.51, "HSE06": 2.62, "DD-PBE0": 3.24, "HISS": 3.68}}, {"charge": "+1", "starting_structures": "2, of which 2 gave electrons to the conduction band", "no_form": "r²SCAN found none here, and the hybrids weren't tried."}, {"charge": "0", "starting_structures": "25, of which 7 gave electrons to the conduction band", "trapped_electrons": {"of_the_highest_filled_level": "In with 4 O has 24% (and gains 0.70 e), In with 5 O has 11% (and gains 0.33 e)", "closest_of_those_metals": "In–In at 3.19 Å, against 3.58 in the perfect film"}, "film's_change": {"furthest_move": "In by 0.27 Å"}, "atoms_within_3.5_Å_xyz": "In 0.48 1.61 -0.79; In 0.13 -1.52 -1.34; In 0.43 -1.08 1.99; O 0.11 -2.73 0.53; O 2.39 -0.68 1.46; O 0.20 2.87 0.94; O -0.61 -0.39 -3.05; O 2.27 -1.69 -1.51; O 2.70 1.60 -0.77; O -2.13 -2.09 -1.28; O -1.63 -1.65 2.40; O -1.51 2.67 -1.64", "trapped_electrons'_Kohn–Sham_level_eV": {"r²SCAN": -0.25, "HSE06": -0.67, "DD-PBE0": -1.29, "HISS": -1.07, "HSE06, relaxed": -0.8}, "formation_energy_eV": {"r²SCAN": 3.48, "HSE06": 3.28, "DD-PBE0": 3.31, "HISS": 3.75, "HSE06, relaxed": 3.28}}], "level_(+2/0)_from_the_conduction_edge_eV": {"r²SCAN": 0.94, "HSE06": 0.84, "DD-PBE0": 0.55, "HISS": 0.63, "HSE06, relaxed": 0.82}, "stable_charge_at_the_conduction_edge,_before_any_hop": {"r²SCAN": "+2", "HSE06": "+2", "DD-PBE0": "+2", "HISS": "+2", "HSE06, relaxed": "+2"}, "those_methods_agree_on_it": true, "levels_with_every_charge_at_the_chosen_site_eV": {"(+2/0)": {"r²SCAN": 0.48, "HSE06": 0.33, "DD-PBE0": 0.04, "HISS": 0.03}}, "notes": ["At charge +2, the film doesn't go back once the defect is undone, but in r²SCAN stays 0.17 eV over where it began.", "At charge 0, in r²SCAN, the highest filled level lies over the conduction edge or within 0.3 eV of it, so in a larger cell the band may take its electrons.", "At charge 0, r²SCAN's search found a way under 0.2 eV high on which it gives electrons to the conduction band."], "note_on_the_runs": "A run of rough relaxations has up to four, with the time of all and the steps of the longest.", "run_times": ["rough r²SCAN relaxations of a search, in our DFT code, 26 runs (176 to 177 atoms): 32 to 945 s each on 8 vCPUs (AMD EPYC).", "relaxations with a learned potential, and not DFT, 2 runs (176 atoms): 7 to 8 s each on one shared H100.", "r²SCAN relaxation and single point, in our DFT code, 5 runs (176 to 177 atoms): 238 to 351 s each on 8 vCPUs (AMD EPYC, Intel Xeon).", "single points in HSE06, DD-PBE0, HISS, with the search for lower states, in our DFT code, 4 runs (176 to 177 atoms): 39 to 40 s each on one H200.", "HSE06 relaxation and single point, in our DFT code, 4 runs (176 to 177 atoms): 22 to 28 s each on one H200.", "the molecule O₂ in each method, in our DFT code (2 atoms): 82 s on one H200.", "r²SCAN force constants by finite differences, in our DFT code (177 atoms): 368 s on 8 vCPUs (AMD EPYC).", "single points in r²SCAN, HSE06, DD-PBE0, HISS, with the search for lower states, in our DFT code (177 atoms): 156 s on one H200.", "single points in HSE06, with the search for lower states, in our DFT code (177 atoms): 43 s on one H200."]}